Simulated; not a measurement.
{"formula": "YNi3Cu2", "space_group": "P6/mmm", "property": "optical response and colour of a metal", "method": {"name": "r²SCAN", "program": "dft", "known_error": "In our tests on 21 metals, its reflectance near 633 nm missed the measured one by 4 percentage points in the median, but by 19 to 28 in copper, TiN and AuAl₂, and in an earlier test by 38 in VN."}, "notes": ["The spectrum is that of independent particles, without local fields or spin–orbit coupling. The free electrons' damping isn't calculated, but taken as 0.1 eV. The transitions between bands are smeared by 0.1 eV, and their lifetimes, which would smooth peaks and dips, are left out.", "A reflectance is a flat surface's at normal incidence, and the colour is that of its mirror reflection in daylight. They and ε are means over polarisations. The film is free-standing and has that mean ε, and the sunlight is AM1.5G. The sphere is far smaller than the wavelength, and a value for a range is a mean over photon energy.", "r²SCAN puts the filled d bands of Cu too high, so any transitions from them begin too low, in a true metal by some tenths of an eV.", "The lowest plasmon is taken as the first energy at which ε₁ rises through zero with an ε₂ under 2, or under 5 if that zero is sharp. The strongest peak of energy loss can lie far higher. Over 8 eV ε₁ often grazes zero, so the plasmon can be many eV wide, and another zero could have counted. Its energy hasn't been tested against measurement."], "values": {"unscreened_plasma_energy_of_free_electrons_eV": 3.95, "least_unscreened_plasma_energy_over_polarisations_eV": 3.54, "polarisation_of_plasmon_and_onset": "along c", "lowest_plasmon_eV": 8.29, "interband_onset_eV": null, "reflectance_percent": {"450 nm": 54, "550 nm": 60, "633 nm": 66, "650 nm": 66}, "permittivity_at_633_nm": {"ε1": -10, "ε2": 19}, "interband_ε2": {"0.5 eV": 61, "0.75 eV": 75, "1 eV": 49, "1.25 eV": 37, "1.5 eV": 31, "2 eV": 18, "3 eV": 12, "5 eV": 5.6}, "plasmonic_quality_−ε1/ε2_at_633_nm": 0.54, "colour_CIELAB": {"L*": 82, "a*": 3, "b*": 7, "C*": 7}, "sunlight_absorbed_by_an_opaque_piece_percent": 35, "daylight_through_a_10_nm_film_percent": 27, "width_of_hyperbolic_range_eV": 0.0, "absorption_of_a_small_sphere_in_water_um2_per_um3": {"400 to 700 nm": 18, "700 to 1350 nm": 3.9}, "mean_interband_ε2_from_800_to_2500_nm": 51}, "structure": {"cell": {"a": 4.91, "c": 3.92}, "sites": [["Y", "1a", 0, 0, 0], ["Ni", "3g", 0.5, 0, 0.5], ["Cu", "2c", "1/3", "2/3", 0]], "relaxed_in": "r²SCAN", "starting_structure": "a calculated one from the Alexandria database"}, "ground_state": {"method": "r²SCAN", "program": "dft", "energy_above_hull_meV_per_atom": 6, "magnetic_order": "none"}, "notes_on_the_results": {"notes": ["The free electrons' plasma energy is 3.95 eV (3.5 across c and 4.7 along c). The plasmon is given for light polarised along c, where the crystal conducts best. With the transitions between bands, the lowest plasmon lies at 8.29 eV, where that polarisation's ε₁ rises through zero and ε₂, with the free electrons' part, is 1.8.", "Up to 8 eV, the mean ε₂ of the transitions between bands has a local peak of 77 at 0.7 eV. For light polarised along c, the ε₂ of the transitions between bands is already over 1 at 0.3 eV, the lowest energy that is looked at, so no onset is given. A clear window, in which it stays under 1 just above the plasmon, is looked for only where the plasmon lies under 5 eV.", "At 633 nm, depending on the polarisation, it reflects 64% across c and 69% along c, a contrast of 5 points.", "The absorption of a small sphere of it in water has no strong, clear peak between 0.5 and 5 eV, but rises to 80 μm² per μm³ by 5 eV. The sphere's plasmon needs ε₁ near −3.5 and a small ε₂.", "From 0.45 eV to 0.77 eV, ε₁ is negative for one polarisation and positive for another, and that is the widest of several such stretches. But to count as hyperbolic it has to be larger in size than ε₂ in both, and no such range is 0.05 eV wide. Within that stretch it comes nearest at 0.51 eV, where ε is 15 + 62i across c and −21 + 95i along c."]}, "run_times": {"this_property": ["r²SCAN single point with independent-particle optics (6 atoms, 891 k-points, 99 bands, k·p interpolation between the k-points): 73 s on 4 vCPUs (AMD EPYC)."]}}